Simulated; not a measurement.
{"formula": "Y2Ge2O7", "space_group": "C2/m", "property": "infrared spectrum", "method": {"name": "r²SCAN, from the harmonic vibrations at Γ and the Born charges", "program": "dft", "known_error": "In our tests of r²SCAN on 200 measured infrared and Raman lines of 41 crystals, half of the frequencies were within 1.6% and nine in ten within 7%, soft ones worst, but no intensity was compared with a measurement."}, "notes": ["By symmetry, the optical modes are 8Ag + 7Bg, seen in Raman spectra alone; and 6Au + 9Bu, seen in infrared spectra alone.", "Only a few kinds of bond are examined in naming a mode's motion, so it may also stretch others.", "The lines are at their harmonic, transverse frequencies. Stability away from Γ wasn't calculated. Intensities are areas, averaged over directions and for a mole of the formula as it's written. A relative one has the largest as 100, and is null where symmetry forbids the line. Brackets give the direction of the field that is absorbed. Only the main shares of the kinetic energy are given.", "The remaining notes are on the crystal's structure and ground state.", "The gap in r²SCAN is typically 20 to 30% too narrow, by our tests."], "caution": "Some of these results are doubtful; see the notes after them.", "values": {"infrared_active_lines": 15, "strongest_line_cm-1": 719, "its_intensity_km_per_mol": 1628, "total_intensity_km_per_mol": 8244, "highest_polar_longitudinal_frequency_cm-1": 1006, "lines": [{"frequency_cm-1": 41, "symmetry": "Au (∥ b)", "relative_intensity": 5, "raman_active": false, "kinetic_energy": "O 88%", "motion": "bends Ge₂O₇ groups"}, {"frequency_cm-1": 82, "symmetry": "Bu (⊥ b)", "relative_intensity": 4, "raman_active": false, "kinetic_energy": "O 90%", "motion": "bends Ge₂O₇ groups"}, {"frequency_cm-1": 118, "symmetry": "Bg", "relative_intensity": null, "raman_active": true, "kinetic_energy": "Y 76%"}, {"frequency_cm-1": 145, "symmetry": "Bg", "relative_intensity": null, "raman_active": true, "kinetic_energy": "O 48%, Ge 29%, Y 22%", "motion": "turns Ge₂O₇ groups"}, {"frequency_cm-1": 162, "symmetry": "Ag", "relative_intensity": null, "raman_active": true, "kinetic_energy": "Y 48%, Ge 33%, O 19%"}, {"frequency_cm-1": 184, "symmetry": "Bu (⊥ b)", "relative_intensity": 2, "raman_active": false, "kinetic_energy": "Ge 47%, Y 46%"}, {"frequency_cm-1": 198, "symmetry": "Au (∥ b)", "relative_intensity": 5, "raman_active": false, "kinetic_energy": "O 91%", "motion": "bends Ge₂O₇ groups"}, {"frequency_cm-1": 199, "symmetry": "Bg", "relative_intensity": null, "raman_active": true, "kinetic_energy": "Y 64%, O 32%"}, {"frequency_cm-1": 228, "symmetry": "Bu (⊥ b)", "relative_intensity": 53, "raman_active": false, "kinetic_energy": "O 68%, Y 31%"}, {"frequency_cm-1": 256, "symmetry": "Ag", "relative_intensity": null, "raman_active": true, "kinetic_energy": "O 46%, Y 33%, Ge 21%"}, {"frequency_cm-1": 279, "symmetry": "Au (∥ b)", "relative_intensity": 9, "raman_active": false, "kinetic_energy": "Y 39%, Ge 36%, O 26%", "motion": "stretches Y–O"}, {"frequency_cm-1": 295, "symmetry": "Bu (⊥ b)", "relative_intensity": 33, "raman_active": false, "kinetic_energy": "O 90%", "motion": "bends Ge₂O₇ groups"}, {"frequency_cm-1": 296, "symmetry": "Ag", "relative_intensity": null, "raman_active": true, "kinetic_energy": "O 60%, Ge 28%", "motion": "bends Ge₂O₇ groups"}, {"frequency_cm-1": 311, "symmetry": "Bu (⊥ b)", "relative_intensity": 4, "raman_active": false, "kinetic_energy": "Ge 43%, O 32%, Y 25%", "motion": "bends Ge₂O₇ groups"}, {"frequency_cm-1": 318, "symmetry": "Ag", "relative_intensity": null, "raman_active": true, "kinetic_energy": "Ge 53%, O 47%", "motion": "bends Ge₂O₇ groups"}, {"frequency_cm-1": 322, "symmetry": "Bg", "relative_intensity": null, "raman_active": true, "kinetic_energy": "O 46%, Y 29%, Ge 25%", "motion": "turns Ge₂O₇ groups"}, {"frequency_cm-1": 366, "symmetry": "Ag", "relative_intensity": null, "raman_active": true, "kinetic_energy": "O 68%, Ge 25%", "motion": "bends Ge₂O₇ groups"}, {"frequency_cm-1": 371, "symmetry": "Au (∥ b)", "relative_intensity": 54, "raman_active": false, "kinetic_energy": "O 87%", "motion": "bends Ge₂O₇ groups"}, {"frequency_cm-1": 383, "symmetry": "Bg", "relative_intensity": null, "raman_active": true, "kinetic_energy": "O 96%", "motion": "bends Ge₂O₇ groups"}, {"frequency_cm-1": 414, "symmetry": "Bu (⊥ b)", "relative_intensity": 86, "raman_active": false, "kinetic_energy": "O 89%", "motion": "bends Ge₂O₇ groups"}, {"frequency_cm-1": 420, "symmetry": "Bg", "relative_intensity": null, "raman_active": true, "kinetic_energy": "O 84%", "motion": "bends Ge₂O₇ groups"}, {"frequency_cm-1": 472, "symmetry": "Ag", "relative_intensity": null, "raman_active": true, "kinetic_energy": "O 77%, Ge 23%", "motion": "bends Ge₂O₇ groups"}, {"frequency_cm-1": 522, "symmetry": "Au (∥ b)", "relative_intensity": 9, "raman_active": false, "kinetic_energy": "O 97%", "motion": "bends Ge₂O₇ groups"}, {"frequency_cm-1": 719, "symmetry": "Bu (⊥ b)", "relative_intensity": 100, "raman_active": false, "kinetic_energy": "O 83%, Ge 17%", "motion": "stretches Ge–O antisymmetrically"}, {"frequency_cm-1": 722, "symmetry": "Au (∥ b)", "relative_intensity": 78, "raman_active": false, "kinetic_energy": "O 85%, Ge 15%", "motion": "stretches Ge–O antisymmetrically"}, {"frequency_cm-1": 749, "symmetry": "Bu (⊥ b)", "relative_intensity": 28, "raman_active": false, "kinetic_energy": "O 94%", "motion": "stretches Ge–O"}, {"frequency_cm-1": 757, "symmetry": "Bg", "relative_intensity": null, "raman_active": true, "kinetic_energy": "O 85%, Ge 15%", "motion": "stretches Ge–O antisymmetrically"}, {"frequency_cm-1": 770, "symmetry": "Ag", "relative_intensity": null, "raman_active": true, "kinetic_energy": "O 86%", "motion": "stretches Ge–O antisymmetrically"}, {"frequency_cm-1": 815, "symmetry": "Ag", "relative_intensity": null, "raman_active": true, "kinetic_energy": "O 97%", "motion": "stretches Ge–O symmetrically"}, {"frequency_cm-1": 963, "symmetry": "Bu (⊥ b)", "relative_intensity": 37, "raman_active": false, "kinetic_energy": "O 96%", "motion": "stretches Ge–O antisymmetrically"}]}, "structure": {"cell": {"a": 7.004, "b": 9.136, "c": 4.956, "beta": 102.1}, "sites": [["Y", "4g", 0, 0.3058, 0], ["Ge", "4i", 0.2286, 0, 0.4104], ["O", "2c", 0, 0, 0.5], ["O", "4i", 0.3972, 0, 0.7241], ["O", "8j", 0.2399, 0.1578, 0.2139]], "relaxed_in": "r²SCAN", "starting_structure": "a calculated one from the Alexandria database"}, "ground_state": {"method": "r²SCAN", "program": "dft", "energy_above_hull_meV_per_atom": 23, "magnetic_order": "none"}, "notes_on_the_results": {"notes": ["The second strongest line, at 414 cm⁻¹, is 86% as strong as the strongest, so a small error could make them change places.", "The Born charges, as means over directions and each element's atoms, are 3.76 for Y, 3.56 for Ge and −2.09 for O. A line's dipole needn't follow from the mean Born charges, since their principal values run from −3.65 to −1.22 for O.", "The remaining notes are on the crystal's structure and ground state.", "The crystal lies 23 meV per atom above another structure of this formula, one from the Materials Project in space group Fd-3m.", "Another structure of this formula, a measured one (COD 2016209) in space group P4_32_12, lies 14 meV per atom below the crystal."]}, "run_times": {"this_property": ["r²SCAN DFPT Γ-point phonons, permittivity and Born charges with their ground state (11 atoms, 60 k-points, further k-points of its own for the field's response): 21 s on 16 vCPUs (AMD EPYC)."]}}